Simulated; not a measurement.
{"property": "adsorption energy", "adsorbate": "Htriaz", "adsorbate_name": "1,3-diisopropyltriazene", "adsorbate_formula": "C6H15N3", "surface": "bare Cu(111)", "series": ["Adsorption of Htriaz on the metals, nitrides and oxides that meet in selective deposition, changing the surface"], "definition": "The energy of the slab with one adsorbate, less those of the relaxed clean slab and the free adsorbate, so that a negative one means binding. It has no zero-point, thermal or spin–orbit term.", "method": "Plane-wave PAW DFT, with a dipole correction and Gaussian smearing of 0.2 eV, extrapolated to none. r²SCAN+rVV10 relaxed the slabs at a cutoff of 570 eV with a shifted 2×2 mesh, and their energies are single points with a shifted 3×3 mesh. rev-vdW-DF2 and vdW-DF2 each relaxed the lowest structure and its references again, with no search of its own (so a looser form may be lower in it) and with the slab scaled to its own lattice, at 510 eV (570 for vdW-DF2). The free adsorbate is in a box, at Γ with 0.01 eV of smearing, relaxed from a conformer that the learned potential OrbMol chose. The DFT code's cutoffs are the middle of a smooth edge, and its single points have its search for lower electronic states. The slab's runs have no spin.", "slab": "The slab was cut from the bulk crystal, with 4 atomic layers. The lowest 2 are held at the bulk's places. Its pattern was then repeated in a wider cell. Its cell has 108 Cu, and one adsorbate on one side, which is 0.67 per nm².", "search": "The learned potential PET-MAD with D3 and another learned potential proposed poses from 240 starts and 48 further moves. DFT took a few steps in 10 trials, and went on to relax 4. The search was for the whole molecule, and didn't look for its reactions, whose products may lie much lower. Starts were put in contact, so a barrier may lie between the gas and a structure here.", "known_errors": "Against 16 measured energies of NH₃ and small organic molecules on Cu, Ag, Au and Pt, r²SCAN+rVV10 failed our check. It missed them by 0.22 eV on average (31% of their mean), always binding too strongly, and changes between like cases by 0.22 eV (42%). The other methods' errors in the energies were 11% in rev-vdW-DF2, 34% in vdW-DF2 and 55% in RPBE (4 cases). Against the RPA on its own structures, on Cu, Ru, Mo and TiN, r²SCAN+rVV10 bound molecules more strongly by 0.42 eV on average (44%, in 38 cases), and atoms and radicals by 0.45 eV (12%, in 17). rev-vdW-DF2 did so by 21% and 13%. In 70 random cases, two searches that were at least as thorough as this one differed by over 0.05 eV in five (by up to 1.2 eV, or about 50%), and in a sixth only one of them found a minimum with the molecule whole. So a lower structure is missed in a few per cent or more. In 25 cases, 1.3 to 2 times the area moved the energy by 0.02 eV on average (1%), and 0.19 at most. On ten metallic faces two more held layers moved CO's and O's energies by 0.06 eV on average (2%), and by 0.13 at most.", "adsorption_energy_eV": {"r²SCAN+rVV10": -1.55, "rev-vdW-DF2": -1.27, "vdW-DF2": -0.87}, "agreement": "The 3 functionals agree on the sign. They span 0.68 eV, or 44% of r²SCAN+rVV10's value.", "log10_of_the_desorption_rate_per_s": {"about": "Only an estimate, which takes the binding energy for the barrier. Its prefactor of 1e16 per second is assumed, and could be off by two or three powers of ten. Each 0.1 eV of error in the energy is about another, and r²SCAN+rVV10 mostly binds too strongly, so the true rate is probably higher, and may lie outside the range. A reaction may come first.", "150 °C": {"r²SCAN+rVV10": -2, "range_over_the_functionals": [-2, 6]}, "300 °C": {"r²SCAN+rVV10": 2, "range_over_the_functionals": [2, 8]}}, "in_r²SCAN+rVV10": {"geometry": {"about": "A bond here is a distance within 0.4 Å of the sum of two covalent radii, or 0.3 Å with H.", "binding": "1 of its N is bonded to 1 Cu of the surface.", "bonds_to_the_surface": {"adsorbate N (which had bonds to 1 C and 1 N) to surface Cu": {"ang": [2.02], "bond_index_ICOBI": [0.24]}}, "height_of_its_lowest_N_over_the_outermost_Cu_ang": 2.25, "its_most_changed_bonds_free_and_adsorbed_ang": {"N–N": [[1.343, 1.294], [1.247, 1.264]], "C–N": [[1.465, 1.492], [1.458, 1.463]], "N–H": [[1.02, 1.04]]}, "angles_free_and_adsorbed_deg": {"at its bonded N": [[112.4], [110.2]]}, "largest_move_in_the_slab_but_for_H_ang": {"Cu": 0.25}, "shortest_distance_to_its_periodic_images_ang": 5.17}, "parts_of_the_energy_eV": {"straining_the_slab": 0.15, "straining_the_adsorbate": 0.18, "between_its_periodic_images_without_the_slab": -0.01, "joining_the_two_in_those_shapes": -1.87}, "rVV10's_term_within_the_whole_eV": -0.65, "bader_charges_e": {"net_on_the_adsorbate's_atoms": 0.03, "at_its_closest_bonds_before_and_after": {"adsorbate N (which had bonds to 1 C and 1 N)": [-0.47, -0.54], "surface Cu": [-0.03, 0.2]}}, "dipole_of_the_free_adsorbate_debye": 1.53, "work_function_clean_and_covered_eV": [4.94, 4.06], "d_band_centre_of_the_clean_site_from_the_fermi_level_eV": {"Cu": -2.6}, "other_relaxed_structures": [{"binding": "2 of its N are each bonded to 1 Cu of the surface.", "closest_bonds": ["adsorbate N (which had bonds to 1 C and 1 N) to surface Cu, 2.02 Å", "adsorbate N (which had bonds to 1 C, 1 H and 1 N) to surface Cu, 2.24 Å"], "energy_from_the_same_zero_eV": -1.51}], "structure": {"about": "In Å, from the slab's nearest atom, with z along the outward normal.", "cell_ang": [[13.081, 0.0, 0.0], [-6.541, 11.329, 0.0], [0.0, 0.0, 30.0]], "adsorbate": ["C 0.31 -2.19 3.29", "C 1.14 -1.14 2.57", "C 2.27 -0.56 3.41", "N 0.26 -0.08 2.00", "N -0.20 0.64 2.93", "N -1.04 1.58 2.63", "C -1.36 2.59 3.64", "C -2.76 3.12 3.38", "C -0.31 3.70 3.63", "H -0.16 -1.76 4.17", "H 0.94 -3.03 3.59", "H -0.47 -2.58 2.63", "H 1.59 -1.62 1.68", "H 2.81 0.20 2.85", "H 1.88 -0.12 4.33", "H 2.97 -1.36 3.68", "H -1.18 1.82 1.62", "H -1.33 2.06 4.59", "H -3.50 2.31 3.37", "H -3.04 3.84 4.15", "H -2.81 3.63 2.41", "H -0.53 4.43 4.42", "H 0.69 3.30 3.79", "H -0.33 4.23 2.67"], "nearest_atoms_of_the_slab": ["Cu 0.00 0.00 0.00", "Cu 2.21 -1.30 -0.30", "Cu -2.21 1.24 -0.29", "Cu 0.01 2.53 -0.29", "Cu 0.00 -2.57 -0.28", "Cu -2.18 3.76 -0.27", "Cu 2.19 -3.81 -0.27", "Cu 0.00 5.02 -0.25", "Cu 2.20 1.26 -0.26", "Cu -4.36 2.50 -0.26", "Cu -4.36 5.01 -0.25", "Cu 4.37 -0.02 -0.26", "Cu 4.38 -2.54 -0.25", "Cu -2.19 -1.28 -0.25", "Cu -2.18 -3.80 -0.25", "Cu -2.17 6.27 -0.25", "Cu 0.00 -5.06 -0.25", "Cu 2.19 3.77 -0.25"]}}, "as_the_other_functionals_relaxed_it": {"rev-vdW-DF2": {"lattice_longer_by_percent": 1.3, "bond_from_its_N_to_Cu_ang": 2.04}, "vdW-DF2": {"lattice_longer_by_percent": 5.4, "bond_from_its_N_to_Cu_ang": 2.16}}, "orbital_levels_from_the_vacuum_eV": {"about": "An empty level within 1.2 eV of the vacuum is left out.", "r²SCAN+rVV10": {"free_adsorbate": {"highest_filled": -5.58, "lowest_empty": -1.27}}}, "runs_below": "They are those on the slab with its adsorbate, and any that ran out of memory. The references' had like inputs, and are left out with their warnings. The first steps were stopped after six on purpose, which the DFT code can call a failure.", "run_times": ["relaxations with a learned potential, and not DFT (132 atoms): 36 s on one shared H100.", "search for poses with the learned potential PET-MAD-S 1.6.0 and D3 (132 atoms): 2,299 s on 16 vCPUs (AMD EPYC).", "r²SCAN+rVV10 first steps from several poses in the DFT code, 3 runs (132 atoms): 978 to 3,478 s each on 8 vCPUs (AMD EPYC).", "r²SCAN+rVV10 relaxation, 4 runs (132 atoms): 853 to 2,969 s each on 8 vCPUs (AMD EPYC).", "r²SCAN+rVV10 single point, 2 runs (132 atoms): 571 to 1,075 s each on 16 vCPUs (AMD EPYC).", "rev-vdW-DF2 relaxation (132 atoms): 1,146 s on 8 vCPUs (AMD EPYC).", "rev-vdW-DF2 single point (132 atoms): 114 s on 16 vCPUs (AMD EPYC).", "run in the DFT code that needed more memory: 199 s on 8 vCPUs (AMD EPYC).", "vdW-DF2 relaxation (132 atoms): 538 s on 16 vCPUs (AMD EPYC).", "vdW-DF2 single point (132 atoms): 97 s on 32 vCPUs (AMD EPYC)."]}